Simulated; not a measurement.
{"subject": "Segregation of C as an interstitial to the coincidence interface of Si-terminated CoSi2(111) with N-terminated WC-type TaN(0001)", "series": ["Guests as interstitials at the coincidence interface of Si-terminated CoSi2(111) with N-terminated WC-type TaN(0001), in which the guest changes", "C as an interstitial at the interfaces of CoSi2 (fluorite), in which the other material or the faces that meet changes"], "method": "Plane-wave PAW r²SCAN, at a cutoff of 510 eV, with no spin–orbit coupling, zero-point energy or entropy. The periodic cell has 189 sites and one guest for every 0.86 nm² of the interface, 9.9 Å from its images. Its size is fixed, and its second interface, whose atoms are held, is 15.2 Å away across the CoSi2. The learned potential PET-MAD proposed forms at the interface from 66 starts. r²SCAN relaxed 6 of those forms, mostly the likeliest to be lowest. The perfect crystal, in a cell of 96 sites, was searched likewise. The potential also started the guest on the host's sites, with that atom pushed into a hole or onto the face, and in further holes. Forms that DFT found lower from those are included. Throughout, the perfect crystal included, the guest is an added atom. It may prefer another sort of site, which isn't compared here. A guest beside a vacancy wasn't tried, and a large one may lie lower there. Nor was it tried on the sites of the TaN or inside that, where it may lie lower. Relaxations ran to 0.015 eV/Å, looser than the program's default, on 4 k-points with a Gaussian smearing of 0.25 eV. Each energy is a single point on 28 k-points, at a smearing of 0.15 eV, with a search for lower electronic states, extrapolated to no smearing. In those the program solves a few k-points and interpolates to the rest, which isn't its default, and the search's trials take a coarser mesh. The other cells' meshes are about as dense. The other methods are such single points on r²SCAN's lowest structures, scaled to their own volume of CoSi2: PBEsol (480 eV, lengths × 0.9993) and RPBE (480 eV, lengths × 1.0144). Neighbours are an element's atoms up to 1.25 times as far as its nearest. A segregation energy is a form's energy less that of the guest's lowest form in the perfect crystal, so a negative one means that the interface binds it. Whether the guest would dissolve or precipitate isn't tested.", "known_errors": "In our tests on 6 cases at interfaces, twice the area moved the lowest segregation energy by 0.04 eV on average (8% of the mean size, and at most 0.11 eV), and the change in the work of separation by 0.07 eV on average (8% of the mean size, and at most 0.18 eV). Harder searches on other potentials found a form over 0.05 eV lower, in the bulk or at the interface, in none of 20 random cases, and on the faces in 4 of 20. None of those tests had a compound wire or SiO2. An added guest in a conducting compound has many forms. ", "lab_check": "Too few measurements could be compared to pass or fail our segregation energies at interfaces. Against the only one, a loosely measured enthalpy at Al's interface with Al₂O₃, r²SCAN bound the guest too weakly, by 57% of the measured size.", "clean_interface": {"method": "r²SCAN", "surface_cells_of_wire_and_partner": [7, 12], "angle_between_their_shortest_lattice_vectors_deg": 10.9, "wire_strain_percent": 0, "partner_principal_strains_percent": [-2.2, -2.2], "wire_thickness_A": 15.2, "partner_thickness_A": 9.9, "wire_atoms_in_a_full_layer": 21, "wire_atoms_added_at_the_interface": 0, "wires_outer_layers": [{"atoms": 21, "spacing_from_the_partners_first_layer_A": 2.14}], "pairs_across_the_interface": {"Co-N": {"shortest_A": 2.03, "within_2.36_A": {"pairs_per_nm2": 7.0, "mean_A": 2.12}}, "Co-Ta": {"shortest_A": 3.08, "within_3.55_A": {"pairs_per_nm2": 3.5, "mean_A": 3.29}}, "Si-N": {"shortest_A": 1.7, "within_2.18_A": {"pairs_per_nm2": 14.0, "mean_A": 1.8}}, "Si-Ta": {"shortest_A": 2.53, "within_3.37_A": {"pairs_per_nm2": 12.8, "mean_A": 3.0}}}, "a_layer_of_the_wire": "It has 3 planes, over which its values are means. The outermost plane is 1.38 Å from the partner's first layer.", "work_of_parting_one_layer_within_the_wire_J_m2": 3.07, "found_by": "learned potentials' searches over translations and the number of the wire's formula units, with the lowest forms relaxed in r²SCAN. The orientation and termination were chosen, and the interface was kept sharp."}, "in_the_perfect_crystal": [{"form": "on a site of Co, whose atom it has pushed into a hole", "r²SCAN": {"site_without_the_guest": {"neighbours": "8 Si at a mean 2.30 Å", "Voronoi_volume_A3": 10.6}, "guest_to_the_pushed_atom_A": 4.67, "guest_to_neighbours_A": {"Si": [2.11, 2.12, 2.13, 2.13, 2.23, 2.56, 2.57, 2.62]}, "guest_Voronoi_volume_A3": 10.4, "largest_move_of_the_host_but_for_the_pushed_atom_A": 0.26, "guest_Bader_charge_e": -2.26}}, {"form": "interstitial", "r²SCAN": {"nearest_site_of_the_clean_cell_A": 1.33, "guest_to_neighbours_A": {"Si": [1.74, 1.74], "Co": [1.81, 1.82]}, "guest_Voronoi_volume_A3": 10.2, "largest_move_of_the_host_A": 0.41, "guest_Bader_charge_e": -2.05, "above_the_lowest_eV": 0.9}}], "at_the_interface": [{"form": "interstitial, 0.5 Å from the plane", "such_places_per_nm2": 1.17, "r²SCAN": {"nearest_site_of_the_clean_cell_A": 1.26, "guest_to_neighbours_A": {"N": [1.4], "Si": [1.85, 1.93]}, "guest_Voronoi_volume_A3": 8.0, "largest_move_of_the_host_A": 0.41, "guest_Bader_charge_e": -1.14, "segregation_energy_eV": -2.44}}, {"form": "interstitial, 0.6 Å from the plane", "such_places_per_nm2": 1.17, "r²SCAN": {"nearest_site_of_the_clean_cell_A": 1.22, "guest_to_neighbours_A": {"N": [1.41], "Si": [1.86, 1.94]}, "guest_Voronoi_volume_A3": 7.8, "largest_move_of_the_host_A": 0.84, "guest_Bader_charge_e": -1.14, "segregation_energy_eV": -2.15}}, {"form": "interstitial, 0.6 Å from the plane", "such_places_per_nm2": 1.17, "r²SCAN": {"nearest_site_of_the_clean_cell_A": 1.02, "guest_to_neighbours_A": {"N": [1.42], "Si": [1.82, 1.9]}, "guest_Voronoi_volume_A3": 8.3, "largest_move_of_the_host_A": 0.85, "guest_Bader_charge_e": -1.17, "segregation_energy_eV": -1.93}}, {"form": "interstitial, 0.6 Å from the plane", "such_places_per_nm2": 1.17, "r²SCAN": {"nearest_site_of_the_clean_cell_A": 1.45, "guest_to_neighbours_A": {"N": [1.38], "Si": [1.86, 2.02]}, "guest_Voronoi_volume_A3": 7.6, "largest_move_of_the_host_A": 0.77, "guest_Bader_charge_e": -0.93, "segregation_energy_eV": -1.3}}, {"form": "interstitial, 2.0 Å from the plane", "such_places_per_nm2": 1.17, "r²SCAN": {"nearest_site_of_the_clean_cell_A": 1.21, "guest_to_neighbours_A": {"Si": [1.85, 1.86, 1.9], "Co": [1.91]}, "guest_Voronoi_volume_A3": 9.9, "largest_move_of_the_host_A": 0.92, "guest_Bader_charge_e": -2.37, "segregation_energy_eV": -1.2}}, {"form": "interstitial, 1.8 Å from the plane", "such_places_per_nm2": 1.17, "r²SCAN": {"nearest_site_of_the_clean_cell_A": 0.81, "guest_to_neighbours_A": {"Co": [1.94], "Si": [1.97, 2.01, 2.01, 2.03]}, "guest_Voronoi_volume_A3": 9.7, "largest_move_of_the_host_A": 1.2, "guest_Bader_charge_e": -2.43, "segregation_energy_eV": -0.71}}], "lowest_form": {"segregation_energy_eV": {"r²SCAN": -2.44, "PBEsol": -2.25, "RPBE": -2.46}, "agreement": "The methods agree on the sign. In r²SCAN, PBEsol and RPBE the interface binds the guest. They span 0.21 eV, or 9% of the largest."}, "cohesion": {"method": "The cell is parted between its two materials by 13 Å of vacuum, with a dipole correction, and relaxed. The change in the work of separation is the guest's energy on the faces less that in its lowest form at the interface (Rice and Wang's measure), so a positive one strengthens it and a negative one embrittles it. This is ideal brittle parting, with no plasticity, and it matters only as far as the guest gathers there. r²SCAN relaxed 9 of the potential's forms on the faces. The two materials stay joined at the cell's second interface.", "lab_check": "This sort missed its lab check, of the sign of a guest's effect on adhesion. With the guest in the lowest form that counted on either face, r²SCAN (in some cases r²SCAN+rVV10) had the right sign in 12 of 13 cases where it lowers a measured adhesion, and in 6 of 11 where it raises one (3 of 11 before we found values on oxides' faces unsound, and stopped counting them). With the guest kept on the wire's face those were 9 of 13 and 9 of 11. Most of the measurements are loose, and a bare face can be far more reactive than a real one.", "doubts": ["Some of these results are doubtful; see the notes after them."], "with_the_guest_on_the_face_of_the_wire": {"form": "added, 0.3 Å beyond the outermost plane of the face of CoSi2, near a site of Co, whose atom it has pushed out", "r²SCAN": {"site_without_the_guest": {"neighbours": "7 Si at a mean 2.28 Å"}, "guest_to_the_pushed_atom_A": 3.37, "guest_off_that_site_A": 0.99, "guest_to_neighbours_A": {"Si": [1.89, 1.9, 1.92]}, "largest_move_of_the_host_but_for_the_pushed_atom_A": 0.37, "guest_Bader_charge_e": -2.27, "change_in_work_function_eV": -0.13}, "at_this_coverage": {"r²SCAN": {"J_m2": 0.25, "percent_of_the_clean_work": 8.0}}}, "with_the_guest_on_the_face_of_the_other_material": {"form": "added, 0.4 Å beyond the outermost plane of the face of TaN", "r²SCAN": {"guest_to_neighbours_A": {"N": [1.39, 1.39, 1.39]}, "largest_move_of_the_host_A": 0.36, "guest_Bader_charge_e": 1.21, "change_in_work_function_eV": -0.2, "segregation_energy_eV": -1.67}, "change_in_work_of_separation_eV_per_guest": {"r²SCAN": 0.77, "PBEsol": 0.56, "RPBE": 0.99}, "at_this_coverage": {"r²SCAN": {"J_m2": 0.14, "percent_of_the_clean_work": 4.6}}, "agreement": "The methods agree on the sign. In r²SCAN, PBEsol and RPBE it raises the work of this parting, which may not be the easiest. They span 0.43 eV, or 43% of the largest."}, "notes_on_the_results": {"doubts": ["A form on the faces that relaxed about 0.6 eV lower isn't counted, since in it the guest has sunk into the other material, or displaced one of its atoms.", "The clean CoSi2 parts more easily within itself, so this isn't where the joint would break, and its own atoms may also gain by staying on the other face.", "So its faces are metastable, and the value of a guest that disturbs them is unsure by up to about 1.6 eV."]}}, "structure": {"about": "The lowest form at the interface, relaxed in r²SCAN, in Å, from the guest outwards. The interface is normal to z.", "cell": [[9.396, 3.255, 0.0], [-7.517, 6.51, 0.0], [-0.775, 0.227, 25.058]], "atoms": "C 0.00 0.00 0.00; N 0.35 -0.28 1.33; Si -1.50 1.09 0.13; Si 1.02 -0.52 -1.55; Co -0.92 -1.69 -0.69; Co 0.92 1.80 -0.63; N -0.68 2.29 1.27; N -2.41 0.29 1.38; Ta -0.89 0.77 2.70; Si 2.93 0.59 0.00; N 2.20 1.73 1.17; N -1.58 -2.42 1.19; Si 1.06 -2.91 -0.43; Ta 0.02 -1.95 2.54; Ta 1.91 0.20 2.59; Si -2.76 -0.65 -1.56; N 3.16 -0.78 1.13; Si -0.94 2.80 -1.78; Co 2.94 -1.55 -0.95; Si -0.88 -1.44 -3.07; N 1.28 -3.03 1.26; Co -2.90 1.54 -1.48; Si 0.99 1.83 -3.10; Co 0.98 -0.31 -3.83; Ta 0.98 2.90 2.52; Ta -2.77 -1.34 2.59; N 0.36 -0.32 4.07; Si -2.97 -2.89 0.22; Si 1.01 4.05 -0.36; Si -1.13 -3.68 -1.66; Si 2.83 2.66 -1.60; Ta 2.86 -2.45 2.52; Si -2.99 3.44 -0.34; Si 2.91 -1.41 -3.27; N -3.37 3.00 1.28; Ta -1.80 3.53 2.53; Ta -3.71 1.36 2.57; Co -2.75 -0.26 -3.82; N -0.57 2.42 4.06; N -2.48 0.25 4.09; N -4.26 -1.96 1.15; N 1.28 4.52 1.26; Si -0.83 0.76 -4.75; Si -2.73 1.99 -3.59; Si -4.85 0.73 -0.45; N 2.24 1.86 4.02; N -1.53 -2.47 4.03; Co -4.66 -1.62 -0.80; Si 4.72 -0.39 -1.79; Co -0.78 2.96 -4.05; Ta -1.81 -4.11 2.55; N 1.29 -3.03 4.00; N 3.18 -0.85 4.02; Ta 4.74 -0.30 2.51; Co -0.89 -3.58 -3.92; N -5.21 0.80 1.23; Si 0.96 -2.38 -4.80; Si 2.87 0.81 -4.71; Ta -0.90 0.78 5.51; Co 2.88 2.98 -3.85; Si -4.63 -1.43 -3.15; Ta 0.04 -1.94 5.46; Ta 1.93 0.24 5.48; Si -4.69 2.85 -1.98; Si -2.73 -2.43 -4.74; N -3.40 2.97 4.01; Ta -5.59 -0.85 2.49; N -4.35 -1.92 4.01; Co 2.93 -3.47 -4.26; Co 4.79 -0.28 -4.02; N 6.05 -1.26 1.14; Ta 0.99 2.95 5.47; Ta -2.78 -1.38 5.48; Si 1.04 -0.28 -6.24; Si 1.03 4.04 -4.83; Co 6.34 -1.64 -0.82; Ta 2.86 -2.48 5.44; N -5.28 0.77 4.01; Si -4.59 0.74 -4.83; Ta -1.84 3.50 5.44; Ta -3.73 1.33 5.48; Si -2.70 -0.29 -6.24; N 0.37 -0.31 6.91; Co -6.65 1.66 -1.59; Si -0.79 2.99 -6.35; Ta -1.83 -4.11 5.45; Co -0.83 0.79 -7.02; Ta 4.74 -0.30 5.43; Ta -6.53 1.84 2.52; Si -0.83 -3.53 -6.28; Si 4.86 -2.40 -4.88; N -0.58 2.40 6.90; N 6.01 -1.38 4.01; N -2.47 0.26 6.93; Si 6.59 -1.45 -3.20; N -1.54 -2.48 6.90; N 2.24 1.85 6.92; Si 2.94 2.97 -6.25; Co 1.05 -2.45 -7.08; N 3.18 -0.85 6.87; Co 2.92 0.80 -6.99; N 1.28 -3.03 6.88; Si -6.40 1.96 -3.69; Ta -5.60 -0.84 5.46; Co -2.68 -2.44 -7.04; Si 2.98 -3.53 -6.48; Si 4.82 -0.28 -6.32; Si -0.81 -1.36 -7.83; Si 1.05 1.88 -7.78; N -3.42 2.96 6.88; Co 1.10 4.09 -7.10; N -4.34 -1.91 6.89; Si 2.94 -1.36 -7.83; Co -4.57 0.78 -7.10; Ta -0.89 0.75 8.40; Si -2.68 1.89 -7.88; Ta 0.04 -1.94 8.32; Ta 1.94 0.19 8.41; Ta -6.54 1.86 5.46; N -5.29 0.79 6.92; Ta 0.96 2.90 8.40; Ta -2.74 -1.36 8.40; Co 4.87 -2.43 -7.16; N -8.10 1.30 4.01; Ta 2.82 -2.46 8.35; Si -4.58 -1.39 -7.80; Ta -1.84 3.46 8.30; N 5.99 -1.39 6.85; Ta -3.72 1.37 8.41; Si -0.82 0.81 -9.33; Ta -1.87 -4.11 8.39; Ta 4.76 -0.27 8.29; Si 1.09 -2.47 -9.37; Si 2.97 0.76 -9.29; N 0.38 -0.39 9.77; Si -2.63 -2.43 -9.35; N -0.70 2.39 9.76; N 2.25 1.84 9.65; N -2.47 0.30 9.80; Ta -5.59 -0.84 8.39; N -1.46 -2.49 9.73; Co -0.75 -1.35 -10.13; N 1.28 -2.98 9.75; Co 1.05 1.89 -10.06; Si 1.07 4.12 -9.38; N 3.32 -0.85 9.72; Si -6.43 1.89 -7.92; Si -4.50 0.84 -9.38; Si 6.73 -1.33 -7.89; Co 2.95 -1.37 -10.13; N -3.43 3.07 9.67; N -4.30 -1.94 9.62; Co -2.64 1.93 -10.22; N -8.12 1.31 6.91; Ta -6.58 1.86 8.41; Si 4.87 -2.42 -9.42; Si 1.11 -0.23 -10.90; Si 0.20 -2.02 10.83; N -5.30 0.80 9.66; Si -1.43 1.18 10.98; Co -4.52 -1.38 -10.10; Si -2.63 -0.25 -10.89; Si 2.95 2.90 -10.54; N 5.90 -1.43 9.57; Si -0.76 3.02 -10.97; Si -0.79 -3.47 -11.01; Si 2.24 1.46 11.32; Si 4.52 -1.95 10.55; Co 0.41 0.03 11.76; Si 3.04 -3.50 -11.01; Si 4.83 -0.28 -10.95; Si -3.67 -2.12 11.20; Si 0.60 4.42 11.27; Co -1.63 -3.03 11.67; Co 2.23 -3.14 11.62; Co -6.40 1.89 -10.31; Co -1.33 3.29 11.80; Co 6.74 -1.31 -10.24; Co -3.30 0.00 11.90; Co 3.84 -0.11 11.80; Si -0.68 -1.21 -12.37; Si 1.18 1.94 -12.33; Si -5.29 1.06 11.35; N -8.18 1.26 9.66; Si 2.90 -1.36 -12.34; Si -2.58 2.03 -12.52; Co 2.31 3.48 12.41; Si 0.35 -4.04 12.52; Si -4.46 -1.32 -12.36; Si 6.74 -1.27 -12.52"}, "notes_on_the_results": {"doubts": ["In a form that counts in the perfect crystal, the pushed Co atom lies 4.7 Å from the guest. So they're nearly two separate defects, which in our tests of CoSi2 gained nothing by parting further."]}, "run_times": ["relaxations with the learned potential PET-MAD, which propose the guest's sites, 4 runs (96 to 189 atoms): 152 to 713 s each on 16 vCPUs (AMD EPYC).", "r²SCAN relaxation, 19 runs (96 to 190 atoms): 70 to 3,505 s each on 8 vCPUs (AMD EPYC, Intel Xeon).", "r²SCAN single point, with a search for lower electronic states, in the DFT code, 3 runs (96 to 97 atoms): 339 to 477 s each on 8 vCPUs (AMD EPYC).", "PBEsol stresses of the perfect crystal, for its lattice, in the DFT code (3 atoms): 6 s on 16 vCPUs (AMD EPYC).", "PBEsol single point, with a search for lower electronic states, in the DFT code, 2 runs (96 to 97 atoms): 169 to 275 s each on 8 vCPUs (AMD EPYC).", "RPBE stresses of the perfect crystal, for its lattice, in the DFT code (3 atoms): 6 s on 16 vCPUs (AMD EPYC).", "RPBE single point, with a search for lower electronic states, in the DFT code, 2 runs (96 to 97 atoms): 225 to 236 s each on 8 vCPUs (AMD EPYC).", "r²SCAN single point, with a search for lower electronic states, in the DFT code, 7 runs (189 to 190 atoms): 1,335 to 3,521 s each on 16 vCPUs (AMD EPYC, Intel Xeon).", "PBEsol single point, with a search for lower electronic states, in the DFT code (190 atoms): 562 s on 16 vCPUs (AMD EPYC).", "PBEsol single point, with a search for lower electronic states, in the DFT code, 2 runs (189 atoms): 30 to 63 s each on one H200.", "RPBE single point, with a search for lower electronic states, in the DFT code (190 atoms): 716 s on 16 vCPUs (Intel Xeon).", "RPBE single point, with a search for lower electronic states, in the DFT code, 2 runs (189 atoms): 41 to 115 s each on one H200.", "r²SCAN relaxation (189 atoms): 17 s on one H200.", "r²SCAN relaxation, 10 runs (189 to 190 atoms): 334 to 1,619 s each on 16 vCPUs (AMD EPYC, Intel Xeon).", "r²SCAN single point, with a search for lower electronic states, in the DFT code (189 atoms): 285 s on one H200.", "r²SCAN relaxation, 8 runs (189 to 190 atoms): 20 to 29 s each on one H100.", "r²SCAN single point, with a search for lower electronic states, in the DFT code, 3 runs (190 atoms): 142 to 317 s each on one H100.", "PBEsol single point, with a search for lower electronic states, in the DFT code, 3 runs (190 atoms): 55 to 85 s each on one H100.", "RPBE single point, with a search for lower electronic states, in the DFT code, 3 runs (190 atoms): 53 to 98 s each on one H100."]}